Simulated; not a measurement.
{"formula": "Ni5Ga3Sn2", "space_group": "Cmcm", "property": "orbital make-up of the electronic states", "method": {"name": "r²SCAN, with Löwdin's projections of the states", "program": "our DFT code", "known_error": "In our tests on 61 crystals, our DFT code and VASP agreed within 0.05 eV on a centre and 1 point on a share nine times in ten, but another choice of orbitals often changes a share by 10 to 60% of itself, and typically moves a centre by 0.1 eV, or by 0.3 for an early metal's d and 0.7 for a metal's p."}, "notes": ["Our DFT code projects the states on free atoms' orbitals, made orthogonal by Löwdin's method, and our own script averages over energy, so counts and shares are approximate.", "A shell's centre is the mean energy of the middle 80% of its filled states, over all its element's atoms, and its marks are the means around their 10% and 90% points. Its count includes its share of the bonds, so a formally empty shell has one too.", "Energies are from the Fermi level, and states are counted down to −12 eV, or −17 for Ga 4s, Ga 4p, Sn 5s and Sn 5p. A shell may have gaps between its marks, so its centre is a mean and needn't be a level. Weight in a distant band can pull a mark far out, and the centre too.", "Densities of states are of both spins, and are converged to about 5%, except beside narrow peaks and in dips. Those at the Fermi level are averaged over about 0.1 eV, so beside a steep edge they take in its tail.", "The rest of the states lies in shells that aren't named, such as most elements' outer s, or in no orbital, as between the atoms. Most metals' empty p shells aren't projected on, so their neighbours' counts and shares take in part of that weight.", "These states are calculated without spin–orbit coupling, which would split Sn 5p."], "values": {"filled_shells": {"Ni 3d": {"electrons_per_atom": 8.9, "centre_eV": -2.06, "lower_mark_eV": -3.6, "upper_mark_eV": -0.9}, "Ga 4s": {"electrons_per_atom": 1.2, "centre_eV": -6.98, "lower_mark_eV": -10.2, "upper_mark_eV": -3.2}, "Ga 4p": {"electrons_per_atom": 2.3, "centre_eV": -4.16, "lower_mark_eV": -9.0, "upper_mark_eV": -1.0}, "Sn 5s": {"electrons_per_atom": 1.4, "centre_eV": -8.13, "lower_mark_eV": -10.8, "upper_mark_eV": -3.4}, "Sn 5p": {"electrons_per_atom": 2.8, "centre_eV": -4.07, "lower_mark_eV": -8.0, "upper_mark_eV": -1.1}}, "states_at_the_fermi_level_per_eV_per_atom": 0.39, "mean_states_per_eV_per_atom_in_ranges_from_the_fermi_level": {"−1.5 to 0 eV": 1.07, "−0.3 to 0 eV": 0.49, "0 to 0.3 eV": 0.33, "0 to 1.5 eV": 0.29}, "shares_at_the_fermi_level_percent": {"Ni 3d": 59, "Ga 4p": 17, "Sn 5p": 14, "Ga 4s": 3, "Sn 5s": 2, "the rest": 6}, "states_at_the_fermi_level_per_eV_per_atom_of_its_element": {"Ni 3d": 0.45, "Ga 4s": 0.037, "Ga 4p": 0.21, "Sn 5s": 0.04, "Sn 5p": 0.26}}, "structure": {"cell": {"a": 4.077, "b": 12.188, "c": 11.346}, "sites": [["Ni", "4c", 0, 0.3377, 0.25], ["Ni", "8f", 0, 0.1585, 0.1224], ["Ni", "8f", 0, 0.4813, 0.6196], ["Ga", "4a", 0, 0, 0], ["Ga", "8f", 0, 0.3313, 0.0249], ["Sn", "4c", 0, 0.7064, 0.25], ["Sn", "4c", 0, 0.9662, 0.25]], "relaxed_in": "r²SCAN", "starting_structure": "a calculated one from the Materials Project"}, "ground_state": {"method": "r²SCAN", "program": "our DFT code", "energy_above_hull_meV_per_atom": 25, "magnetic_order": "none"}, "notes_on_the_results": {"notes": ["Within 1.5 eV of the Fermi level the density of states, per eV and atom and averaged over about 0.1 eV, is highest (2.35) at −1.25 eV. It stays above half of that from −2.93 to −1.02 eV, which reaches beyond those 1.5 eV. Within 1.5 eV of the Fermi level it is lowest (0.26) at +1.00 eV."]}, "run_times": {"this_property": ["Our DFT code, r²SCAN single point with density of states (20 atoms, 243 k-points, 1,734-point k-mesh for the density of states): 83 s on 16 vCPUs (AMD EPYC)."]}}